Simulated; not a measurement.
{"subject": "A step of wet etching: the Si–H bond of SiH(SiH₃)₂–H, attacked in water by HF₂⁻, with 2 further water molecules", "context": "The cluster is a free molecule that stands for one site of silicon, with no lattice to hold it. The etchant is met in buffered and dilute HF. Clusters and etchants are crossed systematically, so this needn't be a workable etch, and one step's rate isn't a film's etch rate.", "cluster_smiles": "[SiH3][SiH:1]([SiH3])[H:2]", "etchant_smiles": "[F-:3].F", "numbered_atoms": "1 is the centre, 2 leaves it, and 3 or an atom like it attacks. Protons on N, O, S and halogens are free to move, so the names are of the starting forms.", "total_charge": -1, "method": {"search": "A learned potential (OrbMol-v2), with a correction for the solvent that we fitted to DFT, searched at random for the complexes, intermediates and saddles, with protons passing directly or by way of the other molecules. It kept only paths on which the named etchant breaks the named bond, though a water may bind the centre too, and which leave the cluster's other bonds whole. So an attack by another of the molecules, on another bond or on a capping group may be faster. Most of that search ran on a quicker network that we taught to copy the potential, which then refined the lowest. All structures are closed shells, so no path by way of radicals, or of the solid's own electrons and holes, was searched.", "structures_and_vibrations": "B3LYP-D4 in PySCF, in a C-PCM continuum of water with SMD's radii (but at least 2 Å for metals), then converged the lowest candidates, followed each saddle downhill to both its ends by relaxations in short steps, and gave the vibrations, by differences of its forces. Its basis is def2-SVP on H to F, and def2-TZVP on heavier atoms without the main groups' f functions, with diffuse functions on N, chalcogens and halogens. Every structure, vibration and energy here is from DFT or beyond. ", "energies": "Final energies are single points by PySCF, in the def2-TZVPD basis with density fitting, in SMD's continuum of water at 25 °C, with SMD18's radii for Br and I and at least 2 Å for each metal. Elements past Kr have def2's scalar-relativistic core potentials, and there is no other relativity, no spin–orbit coupling and no counterpoise correction. The second continuum is C-PCM, with 1.2 times the van der Waals radii (1.32 Å for H, and at least 2.4 Å for metals) and no surface tensions. The values in a vacuum are on the same structures. There most ions with two or more negative charges don't bind their last electrons, which only the basis holds in. CCSD(T) is a composite estimate of its basis limit in a vacuum, with ωB97M-V's solvation energy added: Hartree–Fock in quadruple zeta, MP2's correlation extrapolated from triple and quadruple zeta (both by PySCF), and Psi4's DLPNO-CCSD(T) less its local MP2 in triple zeta, with its normal cut-offs, but for a tight one on pairs and looser ones on triples. The bases are jun-cc-pV(n+d)Z for H, B to F and Al to Cl, cc-pwCVnZ for the d block, and aug-cc-pwCVnZ less its highest diffuse shell for the heavier p block, with core potentials from Cu on. The d block's outer cores and the heavier p block's d shells are correlated, and other cores are frozen. On 14 small reactions of ours, the local approximation was 0.014 eV (0.6% of their mean size) from canonical CCSD(T) on average, and at most 0.04 eV (3%), and bound every complex a little too weakly.", "charges_and_bond_orders": "Charges, Wiberg's bond orders (both in intrinsic atomic orbitals) and frontier levels are ωB97M-V's in SMD. Atoms are numbered by their lines in that point's own structure, and angles are in degrees.", "free_energies": "A free energy adds to each method's energy the zero-point and thermal terms of a rigid rotor and harmonic oscillator, with Grimme's free-rotor entropy for soft modes, at 1 mol/L. Each state is the lowest arrangement that was found for it, with no symmetry number or entropy of conformers, so values are for one bond. Changes of conformer and of hydrogen bonds, the moves of protons away from an intermediate's centre or within the reactants' and products' complexes, and a metal's uptake of water are all taken to be fast.", "barriers_and_rates": "The barrier is the largest rise in free energy along the path, from the separate reactants, their complex, or any intermediate that is reached before that rise's top. B3LYP-D4, with estimated thermal terms, judges which minima off the path are so reached. But where such a minimum seemed deep enough to raise the barrier, and its way in lay within about 30 kJ/mol of that top, ωB97M-V at 25 °C settles it for all methods. Every method's barrier is along the path that is lowest by ωB97M-V, which needn't be its own lowest. Rates are Eyring's, with no tunnelling or recrossing. The continuum is that of pure water at 25 °C at every temperature, which is a rough stand-in for a hot or concentrated bath, and its own entropy is counted in the energy. Bringing molecules together costs a gas's entropy here, so a barrier from the separate reactants probably grows too fast with temperature, by roughly 15 kJ/mol in 100 K, and these rates give no reliable activation energy."}, "known_errors": "These calculations missed their check against measurements, in every method. On 31 measured rates of molecules in water, ωB97M-V's barriers are 13 kJ/mol (17%) off on average, which is over a hundredfold in rate. It orders 49 of 53 clearly different pairs of molecules' rates rightly, but its differences are about as far off as the measured ones are large. Against 19 etch rates of Si, Ge and their compounds, each taken as one site's barrier, it's 27 kJ/mol (30%) off, and orders only 16 of 21 clear pairs rightly, so it doesn't predict selectivities. Its 22 activation energies are 30 kJ/mol (51%) too low on average. No molecule tested an oxidation, fluoride's attack on Si, or any bond of Si or Ge but Si–O, and nothing tested HfO₂, ZrO₂, a low-k film or any III–V compound but AlN. For Si–Si and Si–H bonds, ωB97M-V's barriers are 4 kJ/mol (5%) off on average against five etch rates of silicon, in baths with no oxidant. In our own tests, three new searches in place of the one, with an earlier and less thorough way of following them up, moved 102 barriers by 4 kJ/mol (6%) on average, 13 of them by over 10, and by at most 26. Converging and vibrating the structures again in a triple-zeta basis on every atom moved 21 smaller cases' barriers by 1.2 kJ/mol (1.4%) on average, and by at most 4. The forces leave out the grid's response. Adding it, on a finer grid, moved 34 structures' free energies by 0.3 kJ/mol on average (0.4% of a typical barrier), and by at most 3.", "separate_reactants": {"about": "The zero of every level is the cluster alone at 1 mol/L, and the etchant together with its waters at 1 mol/L, each in the continuum. The etchant's waters are arranged as in a further search, for forms with fewer hydrogen bonds, whose softer vibrations lower the free energy. ", "cluster": {"centre": "Si2", "centre's_charge": 0.2, "centre's_neighbours": [{"atoms": "Si2–H7", "group": "H, which leaves", "length_ang": 1.489, "bond_order": 0.96, "charge": -0.11}, {"atoms": "Si2–Si1", "group": "SiH₃", "length_ang": 2.347, "bond_order": 1.01, "charge": 0.4, "angle_from_the_leaving_atom": 110}, {"atoms": "Si2–Si3", "group": "SiH₃", "length_ang": 2.348, "bond_order": 1.01, "charge": 0.4, "angle_from_the_leaving_atom": 110}, {"atoms": "Si2–H8", "group": "H", "length_ang": 1.489, "bond_order": 0.96, "charge": -0.11, "angle_from_the_leaving_atom": 108}], "highest_filled_eV": -9.796, "lowest_empty_eV": 1.121}, "etchant_with_its_waters": {"molecules": "HF₂⁻ + 2 H₂O", "highest_filled_eV": -11.267, "imaginary_modes_counted_as_real_per_cm": ["16i", "4i"]}}, "mechanism": "associative: the centre takes a new group, and the bond breaks afterwards", "lowest_path_found": [{"point": "the reactants' complex", "molecules": "Si₃H₈ + HF₂⁻ + 2 H₂O", "free_energy_at_25_C_kJ_per_mol": {"ωB97M-V": 38.6, "PBE0-D3(BJ)": 38.6, "r²SCAN-D4": 34.9, "LC-ωPBE-D3(BJ)": 40.4, "CCSD(T)": 43.0, "ωB97M-V in C-PCM": 43.3}, "energy_without_thermal_terms_by_ωB97M-V_kJ_per_mol": -21.1, "centre": "Si2", "centre's_charge": 0.19, "centre's_neighbours": [{"atoms": "Si2–H4", "group": "H, which leaves", "length_ang": 1.49, "bond_order": 0.96, "charge": -0.11}, {"atoms": "Si2–Si1", "group": "SiH₃", "length_ang": 2.347, "bond_order": 1.01, "charge": 0.4, "angle_from_the_leaving_atom": 109}, {"atoms": "Si2–Si3", "group": "SiH₃", "length_ang": 2.347, "bond_order": 1.01, "charge": 0.4, "angle_from_the_leaving_atom": 109}, {"atoms": "Si2–H12", "group": "H", "length_ang": 1.485, "bond_order": 0.96, "charge": -0.11, "angle_from_the_leaving_atom": 108}]}, {"point": "saddle 1", "what": "Between the two ends of its descents, Si2–F5 forms.", "unstable_mode_per_cm": "94i", "that_mode_mostly_changes": ["Si2–F5"], "free_energy_at_25_C_kJ_per_mol": {"ωB97M-V": 80.3, "PBE0-D3(BJ)": 83.4, "r²SCAN-D4": 78.9, "LC-ωPBE-D3(BJ)": 85.6, "CCSD(T)": 92.6, "ωB97M-V in C-PCM": 79.2}, "energy_without_thermal_terms_by_ωB97M-V_kJ_per_mol": 15.8, "centre": "Si2", "centre's_charge": 0.3, "centre's_neighbours": [{"atoms": "Si2–H4", "group": "H, which leaves", "length_ang": 1.532, "bond_order": 0.85, "charge": -0.22}, {"atoms": "Si2–Si1", "group": "SiH₃", "length_ang": 2.34, "bond_order": 1.0, "charge": 0.39, "angle_from_the_leaving_atom": 96}, {"atoms": "Si2–Si3", "group": "SiH₃", "length_ang": 2.338, "bond_order": 1.0, "charge": 0.39, "angle_from_the_leaving_atom": 96}, {"atoms": "Si2–F5", "group": "F", "length_ang": 2.264, "bond_order": 0.13, "charge": -0.73, "hydrogen_bonds_accepted": 1, "angle_from_the_leaving_atom": 178}, {"atoms": "Si2–H12", "group": "H", "length_ang": 1.484, "bond_order": 0.94, "charge": -0.13, "angle_from_the_leaving_atom": 99}]}, {"point": "intermediate 1", "what": "an adduct", "molecules": "Si₃H₈F⁻ + HF + 2 H₂O", "free_energy_at_25_C_kJ_per_mol": {"ωB97M-V": 72.6, "PBE0-D3(BJ)": 76.9, "r²SCAN-D4": 71.9, "LC-ωPBE-D3(BJ)": 80.6, "CCSD(T)": 83.6, "ωB97M-V in C-PCM": 68.9}, "energy_without_thermal_terms_by_ωB97M-V_kJ_per_mol": 9.8, "centre": "Si2", "centre's_charge": 0.39, "centre's_neighbours": [{"atoms": "Si2–H4", "group": "H, which leaves", "length_ang": 1.566, "bond_order": 0.78, "charge": -0.27}, {"atoms": "Si2–Si1", "group": "SiH₃", "length_ang": 2.343, "bond_order": 0.98, "charge": 0.35, "angle_from_the_leaving_atom": 90}, {"atoms": "Si2–Si3", "group": "SiH₃", "length_ang": 2.343, "bond_order": 0.98, "charge": 0.35, "angle_from_the_leaving_atom": 90}, {"atoms": "Si2–F5", "group": "F", "length_ang": 1.954, "bond_order": 0.24, "charge": -0.69, "hydrogen_bonds_accepted": 1, "angle_from_the_leaving_atom": 178}, {"atoms": "Si2–H12", "group": "H", "length_ang": 1.492, "bond_order": 0.92, "charge": -0.16, "angle_from_the_leaving_atom": 94}]}, {"point": "saddle 2", "what": "Between the two ends of its descents, Si2–H4 breaks and H16 moves from F6 to H4.", "unstable_mode_per_cm": "372i", "that_mode_mostly_changes": ["F6–H16", "H4–H16", "Si2–H4"], "free_energy_at_25_C_kJ_per_mol": {"ωB97M-V": 86.2, "PBE0-D3(BJ)": 87.3, "r²SCAN-D4": 74.6, "LC-ωPBE-D3(BJ)": 93.3, "CCSD(T)": 99.7, "ωB97M-V in C-PCM": 86.4}, "energy_without_thermal_terms_by_ωB97M-V_kJ_per_mol": 25.7, "centre": "Si2", "centre's_charge": 0.58, "centre's_neighbours": [{"atoms": "Si2–H4", "group": "H₂, which leaves", "length_ang": 1.873, "bond_order": 0.33, "charge": -0.28}, {"atoms": "Si2–Si1", "group": "SiH₃", "length_ang": 2.339, "bond_order": 0.97, "charge": 0.38, "angle_from_the_leaving_atom": 79}, {"atoms": "Si2–Si3", "group": "SiH₃", "length_ang": 2.342, "bond_order": 0.97, "charge": 0.36, "angle_from_the_leaving_atom": 81}, {"atoms": "Si2–F5", "group": "F", "length_ang": 1.731, "bond_order": 0.43, "charge": -0.65, "hydrogen_bonds_accepted": 1, "angle_from_the_leaving_atom": 179}, {"atoms": "Si2–H12", "group": "H", "length_ang": 1.48, "bond_order": 0.91, "charge": -0.15, "angle_from_the_leaving_atom": 84}], "other_changing_bonds": [{"atoms": "H4–H16", "length_ang": 1.025, "bond_order": 0.4}, {"atoms": "F6–H16", "length_ang": 1.145, "bond_order": 0.4}]}, {"point": "the products' complex", "molecules": "Si₃H₇F₂⁻ + H₂ + 2 H₂O", "free_energy_at_25_C_kJ_per_mol": {"ωB97M-V": -41.1, "PBE0-D3(BJ)": -19.0, "r²SCAN-D4": -34.6, "LC-ωPBE-D3(BJ)": -28.3, "CCSD(T)": -31.9, "ωB97M-V in C-PCM": -38.5}, "energy_without_thermal_terms_by_ωB97M-V_kJ_per_mol": -80.8, "centre": "Si2", "centre's_charge": 0.79, "centre's_neighbours": [{"atoms": "Si2–H4", "group": "H₂, which leaves", "length_ang": 3.809, "bond_order": 0, "charge": 0.0}, {"atoms": "Si2–Si1", "group": "SiH₃", "length_ang": 2.35, "bond_order": 0.96, "charge": 0.34}, {"atoms": "Si2–Si3", "group": "SiH₃", "length_ang": 2.348, "bond_order": 0.96, "charge": 0.34}, {"atoms": "Si2–F5", "group": "F", "length_ang": 1.743, "bond_order": 0.45, "charge": -0.67, "hydrogen_bonds_accepted": 0}, {"atoms": "Si2–F6", "group": "F", "length_ang": 1.949, "bond_order": 0.3, "charge": -0.64, "hydrogen_bonds_accepted": 2}, {"atoms": "Si2–H12", "group": "H", "length_ang": 1.486, "bond_order": 0.91, "charge": -0.17}]}], "barrier": {"at_25_C_kJ_per_mol": {"ωB97M-V": 86.2, "PBE0-D3(BJ)": 87.3, "r²SCAN-D4": 78.9, "LC-ωPBE-D3(BJ)": 93.3, "CCSD(T)": 99.7, "ωB97M-V in C-PCM": 86.4}, "range_over_the_methods_kJ_per_mol": 20.8, "that_range_as_percent_of_ωB97M-V's_barrier": 24, "by_ωB97M-V_it_runs": "from the separate reactants to saddle 2", "its_parts_by_ωB97M-V_kJ_per_mol": {"energy_in_a_vacuum": -30.7, "the_continuum": 56.3, "zero_point_energy": 3.0, "thermal_enthalpy": -1.8, "minus_T_times_entropy": 59.2}, "the_same_rise_by_the_structures'_B3LYP-D4_kJ_per_mol": 105.5}, "rates": [{"celsius": 25, "barrier_by_ωB97M-V_kJ_per_mol": 86.2, "log10_of_the_rate_per_second_with_1_mol_per_L_of_etchant": {"ωB97M-V": -2.3, "PBE0-D3(BJ)": -2.5, "r²SCAN-D4": -1.0, "LC-ωPBE-D3(BJ)": -3.5, "CCSD(T)": -4.7, "ωB97M-V in C-PCM": -2.3}, "log10_of_the_dilute_rate_constant_from_the_separate_reactants_by_ωB97M-V_L_per_mol_s": -2.3}, {"celsius": 80, "barrier_by_ωB97M-V_kJ_per_mol": 96.8, "log10_of_the_rate_per_second_with_1_mol_per_L_of_etchant": {"ωB97M-V": -1.5, "PBE0-D3(BJ)": -1.6, "r²SCAN-D4": -0.4, "LC-ωPBE-D3(BJ)": -2.5, "CCSD(T)": -3.5, "ωB97M-V in C-PCM": -1.5}}], "net_reaction": {"about": "That bond's reaction with the neutral reagent, between separate molecules in the continuum with no explicit water, each at 1 mol/L but for water, which is pure. Against eight measured equilibria, ωB97M-V's net reactions are 28 kJ/mol (109%) too favourable for the four in which HF replaces a borate's OH, and 6 (47%) off on average for the rest. Against the NBS tables (Wagman et al., J. Phys. Chem. Ref. Data 11, Suppl. 2, 1982), ωB97M-V in SMD hydrates a lone HF 14 kJ/mol (43%) too weakly, and a water 4 kJ/mol (16%) too strongly, which by itself makes the side with HF too high.", "smiles": "F + [SiH3][SiH2][SiH3] >> F[SiH]([SiH3])[SiH3] + [H][H]", "free_energy_at_25_C_kJ_per_mol": {"ωB97M-V": -73.3, "PBE0-D3(BJ)": -63.7, "r²SCAN-D4": -78.0, "LC-ωPBE-D3(BJ)": -67.9, "CCSD(T)": -70.8, "ωB97M-V in C-PCM": -77.9}, "energy_without_thermal_terms_by_ωB97M-V_kJ_per_mol": -69.1}, "starts_in_the_search": 10262, "series": ["Si–H, with H or SiH₃ on the centre, in which what changes is the number of SiH₃ groups on the centre", "MH–H with two M′H₃ groups, in which what changes is the elements M and M′", "SiH(SiH₃)₂–H with each etchant"], "structures_ang": {"the separate cluster": ["Si 0.111 -1.782 0.814", "Si -0.860 0.305 0.353", "Si 0.521 1.559 -1.073", "H 0.327 -2.533 -0.451", "H 1.427 -1.596 1.481", "H -0.759 -2.597 1.703", "H -2.189 0.105 -0.289", "H -1.071 1.049 1.626", "H -0.070 2.893 -1.359", "H 0.709 0.839 -2.360", "H 1.854 1.757 -0.445"], "the reactants' complex": ["Si 0.335 2.112 1.415", "Si 1.603 0.768 -0.033", "Si 2.116 -1.283 0.985", "H 2.871 1.477 -0.365", "F -1.257 -0.490 -3.171", "F -0.886 -2.197 -1.696", "O -2.012 -1.151 0.480", "O -2.332 1.120 -1.194", "H -0.855 1.375 1.910", "H -0.120 3.356 0.740", "H 1.167 2.493 2.588", "H 0.866 0.532 -1.301", "H 2.827 -2.192 0.047", "H 2.984 -1.058 2.171", "H 0.870 -1.955 1.441", "H -1.063 -1.336 -2.464", "H -1.349 -1.065 1.181", "H -1.544 -1.605 -0.263", "H -1.957 0.665 -1.976", "H -2.262 0.435 -0.494"], "saddle 1": ["Si 1.504 -1.101 -1.112", "Si 1.906 0.340 0.688", "Si 0.270 0.555 2.345", "H 2.802 -0.619 1.477", "F 0.639 1.828 -0.456", "F -1.867 0.872 -3.474", "O -2.215 -1.298 0.106", "O -1.666 1.130 -1.101", "H 2.770 -1.764 -1.541", "H 0.594 -2.198 -0.665", "H 0.893 -0.490 -2.321", "H 2.871 1.451 0.494", "H -0.975 1.272 1.971", "H -0.125 -0.803 2.821", "H 0.844 1.261 3.529", "H -1.769 0.972 -2.446", "H -2.478 -1.218 1.037", "H -1.433 -1.873 0.124", "H -1.843 0.272 -0.647", "H -0.720 1.411 -0.831"], "intermediate 1": ["Si 1.610 -1.137 -1.116", "Si 1.893 0.523 0.514", "Si 0.419 0.568 2.334", "H 2.850 -0.425 1.313", "F 0.743 1.743 -0.490", "F -2.054 0.821 -3.386", "O -2.065 -1.267 0.295", "O -1.705 1.115 -1.016", "H 2.910 -1.420 -1.798", "H 1.205 -2.416 -0.461", "H 0.617 -0.872 -2.196", "H 2.926 1.585 0.345", "H -0.884 1.267 2.143", "H 0.102 -0.828 2.758", "H 1.073 1.214 3.513", "H -1.894 0.936 -2.383", "H -2.657 -1.870 -0.182", "H -2.472 -1.165 1.169", "H -1.860 0.263 -0.540", "H -0.757 1.364 -0.818"], "saddle 2": ["Si -2.254 0.828 -2.025", "Si -0.319 0.373 -0.791", "Si 0.155 -1.890 -0.417", "H -1.654 0.001 0.470", "F 0.929 0.729 -1.936", "F -0.964 0.102 2.526", "O 3.133 0.223 0.096", "O 1.751 0.347 2.535", "H -1.982 1.216 -3.439", "H -3.029 1.938 -1.403", "H -3.130 -0.375 -2.052", "H 0.109 1.402 0.183", "H 1.202 -2.431 -1.329", "H -1.085 -2.685 -0.640", "H 0.602 -2.145 0.978", "H -1.325 0.057 1.440", "H 2.595 0.313 0.916", "H 2.566 0.540 -0.626", "H 0.769 0.271 2.529", "H 1.931 1.186 2.985"], "the products' complex": ["Si -1.145 -0.779 1.255", "Si 0.934 -0.929 0.171", "Si 2.219 1.012 -0.141", "H 0.687 1.663 2.951", "F 1.827 -1.528 1.543", "F -0.048 -0.292 -1.387", "O -1.462 1.983 -1.675", "O -1.742 -1.983 -2.618", "H -1.659 0.620 1.213", "H -1.119 -1.193 2.687", "H -2.167 -1.625 0.572", "H 1.227 -2.131 -0.651", "H 2.814 1.050 -1.509", "H 1.374 2.232 -0.009", "H 3.342 1.152 0.829", "H -1.768 2.199 -0.782", "H 1.067 1.046 3.185", "H -0.935 1.161 -1.557", "H -2.329 -2.288 -1.911", "H -1.119 -1.369 -2.166"]}, "run_times": ["search by a learned potential (OrbMol-v2) plus a model of solvation, 4 runs (9 to 20 atoms): 21 to 762 s each on 16 vCPUs (AMD EPYC).", "convergence of saddles, with the descents to their ends, by B3LYP-D4 in C-PCM water, in PySCF, 3 runs (20 atoms): 324 to 847 s each on 8 vCPUs (AMD EPYC, Intel Xeon).", "relaxation of the lowest candidates by B3LYP-D4 in C-PCM water, in PySCF, 4 runs (20 atoms): 27 to 266 s each on 8 vCPUs (AMD EPYC).", "vibrations by B3LYP-D4 in C-PCM water, in PySCF, 5 runs (20 atoms): 239 to 381 s each on 16 vCPUs (AMD EPYC, Intel Xeon).", "def2-TZVPD single points in PySCF, in four functionals in SMD water, and in ωB97M-V also in C-PCM and a vacuum, 12 runs (2 to 20 atoms): 5 to 395 s each on 4 vCPUs (AMD EPYC, Intel Xeon).", "relaxation of the lowest candidates by B3LYP-D4 in C-PCM water, in PySCF, 5 runs (2 to 11 atoms): 12 to 82 s each on 4 vCPUs (AMD EPYC).", "vibrations by B3LYP-D4 in C-PCM water, in PySCF, 5 runs (2 to 11 atoms): 4 to 182 s each on 4 vCPUs (AMD EPYC).", "search by a learned potential (OrbMol-v2) plus a model of solvation, 2 runs (2 atoms): 11 to 13 s each on 4 vCPUs (AMD EPYC)."]}